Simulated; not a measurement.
{"pair": "Cl–Ar", "atomic_numbers": [17, 18], "series": ["Short-range repulsion between Cl and another atom", "Short-range repulsion between Ar and another atom"], "about": "The energy of two neutral atoms as they're pushed together, over that of the separate atoms in the same method. It sets how an ion scatters and slows in plasma etching, sputtering and implantation. Each value is that of the lowest electronic state found with the nuclei at rest. A real collision can be too fast to stay in that state, and can eject electrons, and in a solid the neighbours change the last few eV.", "method": "All-electron calculations in PySCF, spin-unrestricted, with scalar relativity (spin-free X2C), Gaussian nuclei, density fitting and no spin–orbit coupling. The basis is Dyall's uncontracted all-electron triple-zeta one, to which we added even-tempered diffuse functions, and d and f functions in its gaps. It has no counterpoise correction. Of the functionals, r²SCAN is the main one, and only ωB97M-V has a term for dispersion.", "search": "At each distance r²SCAN searched the spins and the numbers of filled σ, π, δ and φ orbitals, in the like double-zeta basis, with real orbitals and the symmetry C2v. It moved one electron at a time, tried the neighbouring distances' configurations and orbitals, and tried opposite spins on the two atoms. The other methods ranked up to twelve of its configurations within 2 eV of its lowest, in that basis. Its own lowest few and each of theirs were then run in the triple-zeta basis, where each method gives its lowest. They all start from r²SCAN's orbitals, so they can miss a state that it puts higher or lacks, as where Hartree–Fock would part the two spins further, or slide into another of the same symmetry. No solution's stability was tested, so one may be a saddle point, and too high. For each free atom, up to eight within 2 eV were run in every method. A d-block atom was also run from every high-spin filling of its s and d orbitals, and of their hybrids. Under about 100 eV, Hartree–Fock then made a like search of its own for the pair, and gives the lower of its two results. MP2 and CCSD(T) weren't run on that search's states.", "correlated_methods": "CCSD(T) is unrestricted MP2 in the triple-zeta basis, plus the difference between CCSD(T) and MP2 in the double-zeta one, without its highest empty orbitals. For the pair it's the lowest over the configurations that are lowest in r²SCAN, ωB97M-V or MP2. A run with an amplitude over 0.6 has broken down, and isn't counted, for the pair or for an atom. CCSD(T) also needs the same Hartree–Fock determinant in both bases. So under 100 eV it isn't given where a jump in the difference between their MP2 correlation energies suggests otherwise, as at about 0.2% of points. MP2 and CCSD(T) correlate all 35 electrons.", "formulas": "ZBL, Kr–C and Molière aren't calculations of this pair. They're the general screened Coulomb formulas that simulators of sputtering and implantation use, with the last two on Firsov's screening length, as in SDTrimSP's manual (Mutzke et al., report IPP 2019-02).", "numerical_checks": "A sample of 89 pairs was searched again, about twice as widely. Atoms with open d shells are the hardest to search, and there is one such atom in 39 of those pairs, and two in 14. Of the sample's 1845 distances, the second search was over 0.05 eV lower at 5 (at worst by 0.08 eV, for Mg–La at 2.2 Å, or 4% of its energy of 2.11 eV), and the first at 4 (at worst by 0.12 eV, for Br–Zr at 2 Å, or 7.1% of its energy of -1.67 eV). At 24 test geometries of 12 pairs, a much finer grid, exact integrals on the same density, and dropping fewer nearly dependent functions each moved r²SCAN's repulsion by at most 0.004 eV, and at most 0.7%.", "lab_check": "This sort of pair hasn't been checked against measurements, which we have only for pairs of noble gases. Pairs of noble gases missed our check against 26 curves of 14 pairs, which were fitted to the scattering of fast beams between 1954 and 1974, and mostly come from one review (Leonas, Sov. Phys. Usp. 15, 266 (1973)). At the middles of those curves, from 0.4 to 78 eV, r²SCAN's closest approach is off by a mean 5.4% (the mark was 5%, the signed mean is +3.7% and the worst 13%), CCSD(T)'s by 5.4% and the ZBL formula's by 9.7%. In its changes between pairs, of a mean 0.61 Å, r²SCAN is off by 21% (the mark was a third), with the right sign in 219 of the 222 over 0.1 Å.", "doubts": ["Some of these results are doubtful; see the notes after them."], "free_atoms_in_r²SCAN": {"Cl": {"spin": 1, "highest_filled_level_eV": -8.44}, "Ar": {"spin": 0, "highest_filled_level_eV": -10.71}}, "energies_eV": [{"distance_Å": 0.15, "r²SCAN": 10762.5, "LDA": 10745.7, "PBE0": 10760.7, "ωB97M-V": 10766.1, "Hartree–Fock": 10772.8, "MP2": 10764.4, "CCSD(T)": 10765.7, "ZBL": 10418.3, "Kr–C": 10678.5, "Molière": 10238.5}, {"distance_Å": 0.2, "r²SCAN": 6182.5, "LDA": 6167.8, "PBE0": 6180.4, "ωB97M-V": 6185.1, "Hartree–Fock": 6189.5, "MP2": 6182.5, "CCSD(T)": 6183.7, "ZBL": 6017.6, "Kr–C": 6237.8, "Molière": 6016.4}, {"distance_Å": 0.25, "r²SCAN": 3929.6, "LDA": 3915.7, "PBE0": 3927.6, "ωB97M-V": 3931.5, "Hartree–Fock": 3936.6, "MP2": 3930.0, "CCSD(T)": 3931.1, "ZBL": 3773.1, "Kr–C": 3972.0, "Molière": 3881.9}, {"distance_Å": 0.3, "r²SCAN": 2722.0, "LDA": 2708.9, "PBE0": 2720.6, "ωB97M-V": 2723.8, "Hartree–Fock": 2731.2, "MP2": 2723.9, "CCSD(T)": 2725.0, "ZBL": 2499.7, "Kr–C": 2674.5, "Molière": 2669.7}, {"distance_Å": 0.35, "r²SCAN": 1895.5, "LDA": 1884.8, "PBE0": 1894.3, "ωB97M-V": 1896.6, "Hartree–Fock": 1903.6, "MP2": 1896.4, "CCSD(T)": 1897.5, "ZBL": 1724.6, "Kr–C": 1872.8, "Molière": 1921.8}, {"distance_Å": 0.4, "r²SCAN": 1345.0, "LDA": 1336.2, "PBE0": 1344.0, "ωB97M-V": 1345.9, "Hartree–Fock": 1350.9, "MP2": 1345.2, "CCSD(T)": 1345.9, "ZBL": 1228.2, "Kr–C": 1350.6, "Molière": 1430.6}, {"distance_Å": 0.45, "r²SCAN": 984.0, "LDA": 976.7, "PBE0": 983.5, "ωB97M-V": 985.0, "Hartree–Fock": 989.4, "MP2": 984.2, "CCSD(T)": 984.9, "ZBL": 897.3, "Kr–C": 996.9, "Molière": 1091.8}, {"distance_Å": 0.5, "r²SCAN": 742.0, "LDA": 735.8, "PBE0": 741.6, "ωB97M-V": 742.9, "Hartree–Fock": 747.2, "MP2": 742.1, "CCSD(T)": 742.7, "ZBL": 669.6, "Kr–C": 749.9, "Molière": 849.2}, {"distance_Å": 0.6, "r²SCAN": 455.1, "LDA": 449.9, "PBE0": 454.8, "ωB97M-V": 455.9, "Hartree–Fock": 460.0, "MP2": 455.3, "CCSD(T)": 455.6, "ZBL": 392.1, "Kr–C": 444.2, "Molière": 534.9}, {"distance_Å": 0.7, "r²SCAN": 300.4, "LDA": 296.5, "PBE0": 300.4, "ωB97M-V": 301.6, "Hartree–Fock": 305.0, "MP2": 301.3, "CCSD(T)": 301.6, "ZBL": 241.8, "Kr–C": 276.2, "Molière": 349.5}, {"distance_Å": 0.8, "r²SCAN": 203.3, "LDA": 199.7, "PBE0": 203.3, "ωB97M-V": 204.3, "Hartree–Fock": 208.4, "MP2": 203.5, "CCSD(T)": 204.0, "ZBL": 154.9, "Kr–C": 178.3, "Molière": 234.1}, {"distance_Å": 0.9, "r²SCAN": 133.4, "LDA": 130.2, "PBE0": 133.2, "ωB97M-V": 134.1, "Hartree–Fock": 138.1, "MP2": 133.5, "CCSD(T)": 133.9, "ZBL": 102.2, "Kr–C": 118.5, "Molière": 159.6}, {"distance_Å": 1.0, "r²SCAN": 86.15, "LDA": 83.27, "PBE0": 85.93, "ωB97M-V": 86.7, "Hartree–Fock": 89.85, "MP2": 86.22, "CCSD(T)": 86.69, "ZBL": 69.05, "Kr–C": 80.66, "Molière": 110.2}, {"distance_Å": 1.1, "r²SCAN": 55.61, "LDA": 53.19, "PBE0": 55.44, "ωB97M-V": 56.1, "Hartree–Fock": 58.72, "MP2": 55.75, "CCSD(T)": 56.17, "ZBL": 47.58, "Kr–C": 55.94, "Molière": 76.95}, {"distance_Å": 1.2, "r²SCAN": 36.73, "LDA": 34.66, "PBE0": 36.58, "ωB97M-V": 37.15, "Hartree–Fock": 39.31, "MP2": 36.9, "CCSD(T)": 37.24, "ZBL": 33.35, "Kr–C": 39.38, "Molière": 54.17}, {"distance_Å": 1.3, "r²SCAN": 25.11, "LDA": 23.31, "PBE0": 24.97, "ωB97M-V": 25.47, "Hartree–Fock": 27.24, "MP2": 25.28, "CCSD(T)": 25.55, "ZBL": 23.72, "Kr–C": 28.05, "Molière": 38.4}, {"distance_Å": 1.4, "r²SCAN": 17.99, "LDA": 16.38, "PBE0": 17.84, "ωB97M-V": 18.27, "Hartree–Fock": 19.75, "MP2": 18.13, "CCSD(T)": 18.34, "ZBL": 17.11, "Kr–C": 20.18, "Molière": 27.39}, {"distance_Å": 1.5, "r²SCAN": 12.8, "LDA": 11.5, "PBE0": 12.79, "ωB97M-V": 13.26, "Hartree–Fock": 15.04, "MP2": 13.21, "CCSD(T)": 13.49, "ZBL": 12.49, "Kr–C": 14.63, "Molière": 19.63}, {"distance_Å": 1.6, "r²SCAN": 9.066, "LDA": 7.912, "PBE0": 9.042, "ωB97M-V": 9.44, "Hartree–Fock": 11.05, "MP2": 9.387, "CCSD(T)": 9.613, "ZBL": 9.228, "Kr–C": 10.68, "Molière": 14.14}, {"distance_Å": 1.8, "r²SCAN": 4.442, "LDA": 3.524, "PBE0": 4.416, "ωB97M-V": 4.67, "Hartree–Fock": 5.894, "MP2": 4.688, "CCSD(T)": 4.834, "ZBL": 5.197, "Kr–C": 5.78, "Molière": 7.413}, {"distance_Å": 2.0, "r²SCAN": 2.055, "LDA": 1.332, "PBE0": 2.058, "ωB97M-V": 2.215, "Hartree–Fock": 3.138, "MP2": 2.267, "CCSD(T)": 2.355, "ZBL": 3.037, "Kr–C": 3.177, "Molière": 3.936}, {"distance_Å": 2.2, "r²SCAN": 0.879, "LDA": 0.319, "PBE0": 0.907, "ωB97M-V": 1.001, "Hartree–Fock": 1.667, "MP2": 1.066, "CCSD(T)": 1.111, "ZBL": 1.832, "Kr–C": 1.767, "Molière": 2.111}, {"distance_Å": 2.4, "r²SCAN": 0.332, "LDA": -0.088, "PBE0": 0.375, "ωB97M-V": 0.424, "Hartree–Fock": 0.878, "MP2": 0.482, "CCSD(T)": 0.504, "ZBL": 1.135, "Kr–C": 0.992, "Molière": 1.141}, {"distance_Å": 2.6, "r²SCAN": 0.094, "LDA": -0.209, "PBE0": 0.143, "ωB97M-V": 0.158, "Hartree–Fock": 0.457, "MP2": 0.201, "CCSD(T)": 0.213, "ZBL": 0.718, "Kr–C": 0.561, "Molière": 0.622}, {"distance_Å": 2.8, "r²SCAN": 0.0, "LDA": -0.209, "PBE0": 0.045, "ωB97M-V": 0.04, "Hartree–Fock": 0.234, "MP2": 0.068, "CCSD(T)": 0.075, "ZBL": 0.462, "Kr–C": 0.32, "Molière": 0.34}, {"distance_Å": 3.0, "r²SCAN": -0.03, "LDA": -0.169, "PBE0": 0.007, "ωB97M-V": -0.007, "Hartree–Fock": 0.118, "MP2": 0.009, "CCSD(T)": 0.014, "ZBL": 0.302, "Kr–C": 0.183, "Molière": 0.187}], "closest_approach": {"about": "The turning point of a head-on collision with that energy in the centre-of-mass frame, by interpolating each method's energies.", "values": [{"energy_eV": 1, "distance_Å": {"r²SCAN": 2.171, "LDA": 2.049, "PBE0": 2.177, "ωB97M-V": 2.2, "Hartree–Fock": 2.36, "MP2": 2.217, "CCSD(T)": 2.227, "ZBL": 2.454, "Kr–C": 2.397, "Molière": 2.443}, "formulas'_errors_in_%_of_r²SCAN's_distance": {"ZBL": 13.1, "Kr–C": 10.4, "Molière": 12.6}, "of_the_methods_but_Hartree–Fock": {"spread_in_%_of_r²SCAN's_distance": 8.2, "against_ZBL": "all stop the atoms closer together"}}, {"energy_eV": 3, "distance_Å": {"r²SCAN": 1.904, "LDA": 1.836, "PBE0": 1.903, "ωB97M-V": 1.92, "Hartree–Fock": 2.014, "MP2": 1.924, "CCSD(T)": 1.934, "ZBL": 2.005, "Kr–C": 2.019, "Molière": 2.087}, "formulas'_errors_in_%_of_r²SCAN's_distance": {"ZBL": 5.3, "Kr–C": 6.1, "Molière": 9.6}, "of_the_methods_but_Hartree–Fock": {"spread_in_%_of_r²SCAN's_distance": 5.1, "against_ZBL": "all stop the atoms closer together"}}, {"energy_eV": 10, "distance_Å": {"r²SCAN": 1.572, "LDA": 1.538, "PBE0": 1.571, "ωB97M-V": 1.583, "Hartree–Fock": 1.632, "MP2": 1.582, "CCSD(T)": 1.589, "ZBL": 1.573, "Kr–C": 1.621, "Molière": 1.707}, "formulas'_errors_in_%_of_r²SCAN's_distance": {"ZBL": 0.1, "Kr–C": 3.1, "Molière": 8.6}, "of_the_methods_but_Hartree–Fock": {"spread_in_%_of_r²SCAN's_distance": 3.2, "against_ZBL": "they disagree on the sign"}}, {"energy_eV": 30, "distance_Å": {"r²SCAN": 1.252, "LDA": 1.235, "PBE0": 1.251, "ωB97M-V": 1.255, "Hartree–Fock": 1.272, "MP2": 1.253, "CCSD(T)": 1.256, "ZBL": 1.231, "Kr–C": 1.28, "Molière": 1.373}, "formulas'_errors_in_%_of_r²SCAN's_distance": {"ZBL": -1.7, "Kr–C": 2.2, "Molière": 9.7}, "of_the_methods_but_Hartree–Fock": {"spread_in_%_of_r²SCAN's_distance": 1.7, "against_ZBL": "all stop the atoms farther apart"}}, {"energy_eV": 100, "distance_Å": {"r²SCAN": 0.966, "LDA": 0.959, "PBE0": 0.966, "ωB97M-V": 0.967, "Hartree–Fock": 0.975, "MP2": 0.966, "CCSD(T)": 0.967, "ZBL": 0.905, "Kr–C": 0.943, "Molière": 1.027}, "formulas'_errors_in_%_of_r²SCAN's_distance": {"ZBL": -6.3, "Kr–C": -2.3, "Molière": 6.3}, "of_the_methods_but_Hartree–Fock": {"spread_in_%_of_r²SCAN's_distance": 0.8, "against_ZBL": "all stop the atoms farther apart"}}, {"energy_eV": 300, "distance_Å": {"r²SCAN": 0.7, "LDA": 0.697, "PBE0": 0.7, "ωB97M-V": 0.701, "Hartree–Fock": 0.704, "MP2": 0.701, "CCSD(T)": 0.701, "ZBL": 0.654, "Kr–C": 0.682, "Molière": 0.738}, "formulas'_errors_in_%_of_r²SCAN's_distance": {"ZBL": -6.6, "Kr–C": -2.6, "Molière": 5.3}, "of_the_methods_but_Hartree–Fock": {"spread_in_%_of_r²SCAN's_distance": 0.6, "against_ZBL": "all stop the atoms farther apart"}}, {"energy_eV": 1000, "distance_Å": {"r²SCAN": 0.4473, "LDA": 0.4461, "PBE0": 0.4472, "ωB97M-V": 0.4475, "Hartree–Fock": 0.4482, "MP2": 0.4473, "CCSD(T)": 0.4474, "ZBL": 0.4323, "Kr–C": 0.4495, "Molière": 0.4671}, "formulas'_errors_in_%_of_r²SCAN's_distance": {"ZBL": -3.3, "Kr–C": 0.5, "Molière": 4.4}, "of_the_methods_but_Hartree–Fock": {"spread_in_%_of_r²SCAN's_distance": 0.3, "against_ZBL": "all stop the atoms farther apart"}}, {"energy_eV": 3000, "distance_Å": {"r²SCAN": 0.2864, "LDA": 0.2858, "PBE0": 0.2864, "ωB97M-V": 0.2865, "Hartree–Fock": 0.2868, "MP2": 0.2865, "CCSD(T)": 0.2866, "ZBL": 0.2771, "Kr–C": 0.2849, "Molière": 0.2837}, "formulas'_errors_in_%_of_r²SCAN's_distance": {"ZBL": -3.2, "Kr–C": -0.5, "Molière": -1.0}, "of_the_methods_but_Hartree–Fock": {"spread_in_%_of_r²SCAN's_distance": 0.3, "against_ZBL": "all stop the atoms farther apart"}}]}, "momentum_transfer_cross_section": {"about": "The classical scattering integral of 1 − cos θ over the impact area, at that energy in the centre-of-mass frame, by our own quadrature. A calculated curve counts only where it's positive, so the pair's attraction is left out. The nuclear stopping is the energy that the moving atom loses to one at rest, integrated over the impact area, and so is that area times half its loss in a head-on collision. It's for the elements' mean masses, and leaves out electronic stopping.", "values": [{"energy_eV": 100, "area_Å²": {"r²SCAN": 3.44, "LDA": 3.38, "PBE0": 3.43, "ωB97M-V": 3.45, "Hartree–Fock": 3.51, "MP2": 3.44, "CCSD(T)": 3.45, "ZBL": 3.13, "Kr–C": 3.41, "Molière": 4.01}, "formulas'_errors_in_%_of_r²SCAN's_area": {"ZBL": -8.9, "Kr–C": -0.9, "Molière": 16.5}, "nuclear_stopping": {"Cl on Ar": {"energy_in_the_laboratory_eV": 189, "eV_Å²": {"r²SCAN": 323.0, "ZBL": 295.0}}, "Ar on Cl": {"energy_in_the_laboratory_eV": 213, "eV_Å²": {"r²SCAN": 364.0, "ZBL": 332.0}}}}, {"energy_eV": 300, "area_Å²": {"r²SCAN": 1.98, "LDA": 1.97, "PBE0": 1.98, "ωB97M-V": 1.99, "Hartree–Fock": 2.01, "MP2": 1.99, "CCSD(T)": 1.99, "ZBL": 1.7, "Kr–C": 1.85, "Molière": 2.19}, "formulas'_errors_in_%_of_r²SCAN's_area": {"ZBL": -14.3, "Kr–C": -6.8, "Molière": 10.4}, "nuclear_stopping": {"Cl on Ar": {"energy_in_the_laboratory_eV": 566, "eV_Å²": {"r²SCAN": 560.0, "ZBL": 480.0}}, "Ar on Cl": {"energy_in_the_laboratory_eV": 638, "eV_Å²": {"r²SCAN": 631.0, "ZBL": 541.0}}}}, {"energy_eV": 1000, "area_Å²": {"r²SCAN": 0.86, "LDA": 0.854, "PBE0": 0.86, "ωB97M-V": 0.861, "Hartree–Fock": 0.865, "MP2": 0.86, "CCSD(T)": 0.861, "ZBL": 0.782, "Kr–C": 0.849, "Molière": 0.957}, "formulas'_errors_in_%_of_r²SCAN's_area": {"ZBL": -9.0, "Kr–C": -1.3, "Molière": 11.3}, "nuclear_stopping": {"Cl on Ar": {"energy_in_the_laboratory_eV": 1887, "eV_Å²": {"r²SCAN": 809.0, "ZBL": 736.0}}, "Ar on Cl": {"energy_in_the_laboratory_eV": 2127, "eV_Å²": {"r²SCAN": 911.0, "ZBL": 829.0}}}}, {"energy_eV": 3000, "area_Å²": {"r²SCAN": 0.37, "LDA": 0.368, "PBE0": 0.37, "ωB97M-V": 0.37, "Hartree–Fock": 0.371, "MP2": 0.37, "CCSD(T)": 0.37, "ZBL": 0.343, "Kr–C": 0.367, "Molière": 0.381}, "formulas'_errors_in_%_of_r²SCAN's_area": {"ZBL": -7.3, "Kr–C": -0.7, "Molière": 2.9}, "nuclear_stopping": {"Cl on Ar": {"energy_in_the_laboratory_eV": 5662, "eV_Å²": {"r²SCAN": 1040.0, "ZBL": 968.0}}, "Ar on Cl": {"energy_in_the_laboratory_eV": 6381, "eV_Å²": {"r²SCAN": 1180.0, "ZBL": 1090.0}}}}]}, "electronic_states": {"about": "In r²SCAN. The screening is the energy as a share of the bare nuclei's repulsion. The spin is the excess of electrons with one spin over those with the other, or 2S. Where S² is well over S(S + 1), the determinant mixes several spin states, and its spin needn't be the true ground state's. Other methods' spins are given where their lowest configuration's differs. A dipole is positive if the second atom's end is. The next configuration's energy is over the lowest's, and is given only where one that was run lies within 1 eV. It has to differ in its numbers of σ, π, δ or φ electrons, or of doubly filled orbitals.", "values": [{"distance_Å": 0.15, "screening": 0.366, "electrons": "17 σ, 14 π, 4 δ", "spin": 3, "S²": 3.75, "highest_filled_level_eV": -4.97, "dipole_D": -0.2, "next_configuration_eV": 0.96, "starts_tried": 10}, {"distance_Å": 0.2, "screening": 0.281, "electrons": "17 σ, 14 π, 4 δ", "spin": 3, "S²": 3.75, "highest_filled_level_eV": -4.5, "dipole_D": 0.14, "next_configuration_eV": 0.81, "starts_tried": 14}, {"distance_Å": 0.25, "screening": 0.223, "electrons": "17 σ, 14 π, 4 δ", "spin": 3, "S²": 3.75, "highest_filled_level_eV": -3.38, "dipole_D": 2.51, "next_configuration_eV": 0.49, "starts_tried": 18}, {"distance_Å": 0.3, "screening": 0.185, "electrons": "18 σ, 13 π, 4 δ", "spin": 3, "S²": 3.75, "highest_filled_level_eV": -2.22, "dipole_D": 0.48, "next_configuration_eV": 0.15, "starts_tried": 16}, {"distance_Å": 0.35, "screening": 0.151, "electrons": "19 σ, 12 π, 4 δ", "spin": 1, "S²": 0.75, "highest_filled_level_eV": -2.25, "dipole_D": -1.25, "next_configuration_eV": 0.52, "starts_tried": 8}, {"distance_Å": 0.4, "screening": 0.122, "electrons": "19 σ, 12 π, 4 δ", "spin": 1, "S²": 0.75, "highest_filled_level_eV": -2.23, "dipole_D": -1.33, "next_configuration_eV": 0.11, "starts_tried": 7}, {"distance_Å": 0.45, "screening": 0.1, "electrons": "18 σ, 13 π, 4 δ", "spin": 1, "S²": 0.75, "highest_filled_level_eV": -1.06, "dipole_D": 2.48, "next_configuration_eV": 0.6, "starts_tried": 6}, {"distance_Å": 0.5, "screening": 0.0842, "electrons": "18 σ, 13 π, 4 δ", "spin": 1, "S²": 0.75, "highest_filled_level_eV": -1.38, "dipole_D": 1.72, "starts_tried": 7}, {"distance_Å": 0.6, "screening": 0.062, "electrons": "18 σ, 13 π, 4 δ", "spin": 1, "S²": 0.75, "highest_filled_level_eV": -2.5, "dipole_D": 1.21, "starts_tried": 16}, {"distance_Å": 0.7, "screening": 0.0477, "electrons": "18 σ, 14 π, 3 δ", "spin": 3, "S²": 3.76, "highest_filled_level_eV": -3.3, "dipole_D": 0.8, "spin_in_other_methods": {"Hartree–Fock": 5}, "next_configuration_eV": 0.64, "starts_tried": 24}, {"distance_Å": 0.8, "screening": 0.0369, "electrons": "18 σ, 16 π, 1 δ", "spin": 1, "S²": 0.75, "highest_filled_level_eV": -4.03, "dipole_D": 0.67, "spin_in_other_methods": {"Hartree–Fock": 3}, "next_configuration_eV": 0.15, "starts_tried": 21}, {"distance_Å": 0.9, "screening": 0.0272, "electrons": "18 σ, 16 π, 1 δ", "spin": 1, "S²": 0.75, "highest_filled_level_eV": -2.07, "dipole_D": 0.68, "next_configuration_eV": 0.69, "starts_tried": 12}, {"distance_Å": 1.0, "screening": 0.0196, "electrons": "19 σ, 16 π", "spin": 1, "S²": 0.75, "highest_filled_level_eV": -2.32, "dipole_D": 0.24, "next_configuration_eV": 0.29, "starts_tried": 9}, {"distance_Å": 1.1, "screening": 0.0139, "electrons": "19 σ, 16 π", "spin": 1, "S²": 0.75, "highest_filled_level_eV": -2.29, "dipole_D": 0.36, "next_configuration_eV": 0.75, "starts_tried": 8}, {"distance_Å": 1.2, "screening": 0.01, "electrons": "19 σ, 16 π", "spin": 1, "S²": 0.75, "highest_filled_level_eV": -2.26, "dipole_D": 0.34, "next_configuration_eV": 0.99, "starts_tried": 8}, {"distance_Å": 1.3, "screening": 0.00741, "electrons": "19 σ, 16 π", "spin": 1, "S²": 0.75, "highest_filled_level_eV": -2.24, "dipole_D": 0.22, "starts_tried": 8}, {"distance_Å": 1.4, "screening": 0.00572, "electrons": "19 σ, 16 π", "spin": 1, "S²": 0.75, "highest_filled_level_eV": -2.24, "dipole_D": -0.49, "starts_tried": 8}, {"distance_Å": 1.5, "screening": 0.00436, "electrons": "19 σ, 16 π", "spin": 1, "S²": 0.75, "highest_filled_level_eV": -2.01, "dipole_D": 0.32, "starts_tried": 6}, {"distance_Å": 1.6, "screening": 0.00329, "electrons": "19 σ, 16 π", "spin": 1, "S²": 0.75, "highest_filled_level_eV": -2.6, "dipole_D": 1.35, "starts_tried": 5}, {"distance_Å": 1.8, "screening": 0.00181, "electrons": "19 σ, 16 π", "spin": 1, "S²": 0.75, "highest_filled_level_eV": -4.4, "dipole_D": 1.93, "starts_tried": 5}, {"distance_Å": 2.0, "screening": 0.000933, "electrons": "19 σ, 16 π", "spin": 1, "S²": 0.75, "highest_filled_level_eV": -6.1, "dipole_D": 1.93, "starts_tried": 6}, {"distance_Å": 2.2, "screening": 0.000439, "electrons": "19 σ, 16 π", "spin": 1, "S²": 0.75, "highest_filled_level_eV": -7.41, "dipole_D": 1.71, "starts_tried": 6}, {"distance_Å": 2.4, "screening": 0.000181, "electrons": "19 σ, 16 π", "spin": 1, "S²": 0.76, "highest_filled_level_eV": -7.88, "dipole_D": 1.38, "starts_tried": 6}, {"distance_Å": 2.6, "screening": 5.54e-05, "electrons": "19 σ, 16 π", "spin": 1, "S²": 0.76, "highest_filled_level_eV": -8.04, "dipole_D": 1.05, "next_configuration_eV": 0.61, "starts_tried": 6}, {"distance_Å": 2.8, "screening": -1.15e-07, "electrons": "19 σ, 16 π", "spin": 1, "S²": 0.76, "highest_filled_level_eV": -8.17, "dipole_D": 0.75, "next_configuration_eV": 0.35, "starts_tried": 6}, {"distance_Å": 3.0, "screening": -2.06e-05, "electrons": "19 σ, 16 π", "spin": 1, "S²": 0.76, "highest_filled_level_eV": -8.27, "dipole_D": 0.52, "next_configuration_eV": 0.19, "starts_tried": 6}]}, "convergence_with_the_basis": [{"distance_Å": 0.3, "r²SCAN_eV": {"double_zeta": 2747.8, "triple_zeta": 2722.0, "quadruple_zeta": 2720.3}, "triple_over_quadruple_in_%": 0.1}, {"distance_Å": 0.7, "r²SCAN_eV": {"double_zeta": 305.6, "triple_zeta": 300.4, "quadruple_zeta": 300.1}, "triple_over_quadruple_in_%": 0.1}, {"distance_Å": 1.3, "r²SCAN_eV": {"double_zeta": 26.02, "triple_zeta": 25.11, "quadruple_zeta": 25.05}, "triple_over_quadruple_in_%": 0.2}, {"distance_Å": 2.0, "r²SCAN_eV": {"double_zeta": 2.159, "triple_zeta": 2.055, "quadruple_zeta": 2.041}, "triple_over_quadruple_in_%": 0.7}], "against_VASP": {"about": "How close VASP's PAW files can come. These are other runs than those above: r²SCAN without spin and with Fermi smearing of 0.3 eV, for the pair and its atoms, so that both codes treat spin and occupations alike. The values are free energies. VASP had its PBE-made files, a cubic box of 11 Å and the stated cutoff. Its error is against PySCF with all electrons, and includes those of its frozen cores, its overlapping spheres, its cutoff and its box, and that of PySCF's basis. The box's reached 3.5% in tests with Cs, at 3 eV. VASP's error is given as a percentage only where the all-electron repulsion is over 3 eV. A null is a run that didn't converge or finish, as VASP's may not where its spheres overlap far.", "values": [{"distance_Å": 0.7, "all_electrons_eV": 301.5, "VASP_eV": {"Cl and Ar at 400 eV": 338.0, "Cl_h and Ar_GW at 900 eV": 307.1}, "error_in_%": {"Cl and Ar at 400 eV": 12.1, "Cl_h and Ar_GW at 900 eV": 1.9}}, {"distance_Å": 0.8, "all_electrons_eV": 203.4, "VASP_eV": {"Cl and Ar at 400 eV": 222.3, "Cl_h and Ar_GW at 900 eV": 204.8}, "error_in_%": {"Cl and Ar at 400 eV": 9.3, "Cl_h and Ar_GW at 900 eV": 0.7}}, {"distance_Å": 0.9, "all_electrons_eV": 133.3, "VASP_eV": {"Cl and Ar at 400 eV": 140.1, "Cl_h and Ar_GW at 900 eV": 132.9}, "error_in_%": {"Cl and Ar at 400 eV": 5.1, "Cl_h and Ar_GW at 900 eV": -0.3}}, {"distance_Å": 1.0, "all_electrons_eV": 85.94, "VASP_eV": {"Cl and Ar at 400 eV": 87.13, "Cl_h and Ar_GW at 900 eV": 85.04}, "error_in_%": {"Cl and Ar at 400 eV": 1.4, "Cl_h and Ar_GW at 900 eV": -1.0}}, {"distance_Å": 1.1, "all_electrons_eV": 55.61, "VASP_eV": {"Cl and Ar at 400 eV": 54.69, "Cl_h and Ar_GW at 900 eV": 54.73}, "error_in_%": {"Cl and Ar at 400 eV": -1.7, "Cl_h and Ar_GW at 900 eV": -1.6}}, {"distance_Å": 1.2, "all_electrons_eV": 36.76, "VASP_eV": {"Cl and Ar at 400 eV": 35.48, "Cl_h and Ar_GW at 900 eV": 36.14}, "error_in_%": {"Cl and Ar at 400 eV": -3.5, "Cl_h and Ar_GW at 900 eV": -1.7}}, {"distance_Å": 1.3, "all_electrons_eV": 25.14, "VASP_eV": {"Cl and Ar at 400 eV": 24.15, "Cl_h and Ar_GW at 900 eV": 24.75}, "error_in_%": {"Cl and Ar at 400 eV": -3.9, "Cl_h and Ar_GW at 900 eV": -1.5}}, {"distance_Å": 1.4, "all_electrons_eV": 17.9, "VASP_eV": {"Cl and Ar at 400 eV": 17.28, "Cl_h and Ar_GW at 900 eV": 17.65}, "error_in_%": {"Cl and Ar at 400 eV": -3.4, "Cl_h and Ar_GW at 900 eV": -1.4}}, {"distance_Å": 1.5, "all_electrons_eV": 12.89, "VASP_eV": {"Cl and Ar at 400 eV": 12.57, "Cl_h and Ar_GW at 900 eV": 12.75}, "error_in_%": {"Cl and Ar at 400 eV": -2.5, "Cl_h and Ar_GW at 900 eV": -1.1}}, {"distance_Å": 1.6, "all_electrons_eV": 9.225, "VASP_eV": {"Cl and Ar at 400 eV": 9.062, "Cl_h and Ar_GW at 900 eV": 9.153}, "error_in_%": {"Cl and Ar at 400 eV": -1.8, "Cl_h and Ar_GW at 900 eV": -0.8}}, {"distance_Å": 1.8, "all_electrons_eV": 4.645, "VASP_eV": {"Cl and Ar at 400 eV": 4.57, "Cl_h and Ar_GW at 900 eV": 4.603}, "error_in_%": {"Cl and Ar at 400 eV": -1.6, "Cl_h and Ar_GW at 900 eV": -0.9}}, {"distance_Å": 2.0, "all_electrons_eV": 2.303, "VASP_eV": {"Cl and Ar at 400 eV": 2.268, "Cl_h and Ar_GW at 900 eV": 2.28}}]}, "notes_on_the_results": {"doubts": ["At 0.25 Å a coupled-cluster amplitude is over 0.25, so one determinant describes the pair poorly, and MP2 and CCSD(T) are less sure there."]}, "run_times": ["a free atom's levels in PySCF, in r²SCAN and then Hartree–Fock, to choose its frozen core, 2 runs (1 atoms): 2 to 3 s each on 16 vCPUs (AMD EPYC).", "all-electron runs of a free atom in PySCF: a search of its configurations in r²SCAN, and then LDA, PBE0, ωB97M-V, Hartree–Fock, MP2 and CCSD(T), 2 runs (1 atoms): 9 to 14 s each on 16 vCPUs (AMD EPYC).", "all-electron runs of the pair at each distance in PySCF: a search of its configurations in r²SCAN, and then LDA, PBE0, ωB97M-V, Hartree–Fock, MP2 and CCSD(T) (2 atoms): 1,580 s on 16 vCPUs (AMD EPYC).", "a search of the pair's configurations, in all-electron Hartree–Fock in PySCF (2 atoms): 89 s on 16 vCPUs (AMD EPYC).", "all-electron r²SCAN single points without spin in PySCF, of the pair and its atoms (2 atoms): 27 s on 16 vCPUs (AMD EPYC)."]}